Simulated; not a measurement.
{"material": "amorphous Si₈₀B₂₀ oxide", "nominal_atomic_percent": {"B": 6.9, "O": 65.52, "Si": 27.59}, "how_its_cells_were_made": "The learned potential PET-MAD-S 1.6 cooled 6 melts of about 100 atoms (starting temperature 4300 to 4500 K) at 120 K/ps, with its pressure corrected to DFT's, to 45% of their starting temperature, and then to 300 K in a few ps. VASP, in r²SCAN+rVV10 without spin, then relaxed each glass's atoms and volume at 0 K. Springs kept the hot anions from pairing. So fast a quench leaves more disorder than a real glass has, and the composition may really crystallise or unmix.", "cell": "Number 6 of 6. One cell's values scatter about the glass's.", "atoms_in_the_cell": {"B": 8, "O": 68, "Si": 28}, "structure": {"method": "A learned potential's quench, last relaxed in r²SCAN+rVV10 by our DFT code.", "cubic_cell_side_angstrom": 11.236, "positions_angstrom": {"B": [[10.97, 0.98, 3.49], [6.2, 8.65, 9.28], [0.6, 4.79, 2.57], [10.97, 9.94, 7.29], [4.1, 2.11, 4.18], [3.95, 9.59, 9.74], [9.63, 10.09, 11.15], [5.9, 0.52, 3.74]], "O": [[0.23, 9.74, 8.55], [0.94, 3.78, 1.72], [8.99, 11.05, 10.43], [6.88, 9.7, 9.73], [6.9, 7.63, 8.71], [0.48, 11.11, 3.18], [3.93, 3.99, 10.4], [9.92, 10.78, 7.13], [9.27, 2.8, 9.02], [8.05, 0.59, 5.55], [1.54, 5.81, 2.6], [3.32, 5.67, 5.63], [10.77, 10.46, 0.61], [9.41, 7.39, 2.22], [9.2, 8.22, 4.73], [2.06, 0.35, 7.69], [0.17, 2.27, 7.68], [10.7, 1.84, 2.48], [8.41, 3.56, 0.2], [1.78, 1.33, 1.23], [5.61, 5.74, 9.77], [7.06, 7.14, 5.7], [5.41, 1.67, 4.24], [4.82, 8.58, 9.41], [3.81, 5.97, 0.72], [10.4, 4.72, 7.31], [1.11, 0.65, 9.81], [4.39, 0.93, 1.25], [3.24, 7.75, 2.4], [0.12, 6.69, 8.68], [7.25, 8.77, 2.99], [3.77, 3.26, 4.82], [7.03, 0.37, 2.93], [2.62, 9.46, 9.42], [8.52, 5.13, 5.04], [0.39, 6.74, 6.0], [2.88, 5.33, 8.2], [4.07, 5.29, 3.17], [2.85, 10.3, 2.39], [6.53, 0.81, 10.71], [2.28, 2.9, 8.91], [8.26, 6.24, 0.22], [4.3, 10.74, 10.35], [0.33, 9.33, 6.24], [5.88, 10.02, 1.12], [3.13, 1.47, 3.48], [9.12, 8.8, 11.22], [10.64, 4.75, 3.32], [9.55, 9.9, 2.77], [9.32, 7.23, 7.13], [6.11, 4.68, 0.79], [2.52, 7.76, 6.95], [0.77, 8.77, 2.22], [5.27, 10.5, 3.79], [1.55, 5.15, 10.35], [9.13, 2.67, 6.47], [7.78, 9.43, 6.64], [5.85, 4.86, 5.06], [10.92, 6.9, 0.08], [10.84, 2.43, 11.17], [10.27, 4.78, 10.12], [7.64, 0.38, 8.19], [8.12, 4.88, 2.46], [2.0, 8.56, 4.5], [7.04, 5.24, 7.43], [10.49, 1.14, 4.74], [8.68, 2.83, 3.93], [4.89, 6.7, 7.39]], "Si": [[1.56, 10.57, 8.94], [3.37, 6.38, 7.07], [6.4, 10.08, 2.65], [6.11, 6.26, 8.34], [9.43, 7.32, 0.59], [3.0, 0.66, 2.08], [4.88, 5.12, 11.08], [9.69, 3.34, 10.49], [8.35, 8.02, 6.09], [7.72, 4.85, 0.91], [2.66, 4.35, 9.46], [10.66, 6.32, 7.25], [4.28, 4.78, 4.68], [0.47, 2.29, 1.29], [9.05, 1.81, 5.12], [9.06, 4.39, 3.67], [5.31, 0.05, 0.25], [3.11, 6.15, 2.19], [11.04, 10.05, 2.15], [8.33, 10.93, 6.89], [2.24, 8.89, 2.93], [1.4, 1.64, 8.51], [8.84, 8.53, 3.2], [7.12, 5.52, 5.8], [7.53, 11.16, 9.74], [0.15, 5.92, 10.11], [10.07, 3.17, 7.65], [1.32, 8.1, 5.89]]}}, "density": {"method": "The volume that VASP's r²SCAN+rVV10 gave after the learned potential's quench.", "known_error": "It was 4% from the measured density (root mean square) in 45 oxide glasses and dense films.", "g_per_cm3": 2.3}, "thermal_conductivity": {"method": "Calculated by the harmonic theory of Allen and Feldman, in r²SCAN+rVV10 without spin, by our plane-wave PAW DFT code. That relaxed the cell's atoms again at its volume, to 0.003 eV/Å, and found its force constants by perturbation theory, at 500 eV and Γ. They were interpolated to 4×4×4 wavevectors, with the long-ranged forces of the Born charges. A mode's diffusivity sums its couplings to the others by the heat flux, and we gave that sum's delta function a Gaussian's standard deviation of 1.6 meV, which is four spacings of the lower half of the modes. The modes have Bose–Einstein statistics, and the structure is frozen at every temperature. Anharmonicity, the long free paths of sound waves, any electrons' heat and a film's interfaces are left out.", "known_error": "It usually reads low, and it failed its check on films. For about 55 bulk oxide glasses at room temperature, it gave a median 0.8 of the measured value, and 0.65 to 1.1 for eight in ten. About a quarter of those were measured as diffusivities, which we multiplied by our own heat capacities. For 19 oxide and nitride films the median was 0.8 too, but that range was 0.5 to 1.6, and it predicted the changes between one laboratory's films no better than assuming none. In–Zn and In–Ga–Zn oxides read 0.45 to 0.75, and no oxide of Hf or Zr could be checked. Other temperatures are nearly unchecked, and the cold values can be much lower still, as Si₃N₄'s was at 100 K.", "at_300_k_w_per_m_k": 0.863, "along_x_y_and_z_at_300_k_w_per_m_k": [0.824, 0.86, 0.905], "by_temperature_w_per_m_k": {"100 K": 0.411, "150 K": 0.579, "200 K": 0.702, "250 K": 0.793, "300 K": 0.863, "400 K": 0.961, "500 K": 1.02, "600 K": 1.07}}, "dielectric_response": {"method": "Perturbation theory in r²SCAN+rVV10 by our DFT code, on a shifted 2×2×2 mesh, with the ions' part from the harmonic modes at Γ. One soft mode can dominate that part in a cell.", "known_error": "These weren't themselves checked against measurements. In 356 oxide cells both constants were a median 2% above those of a method in VASP, whose static constant erred by about 25% against measured oxides. That one was 1.6 to 1.8 times too high for five of nine films with much La or Zr, and only 0.4 to 0.6 of the four highest measured constants, those of Nb₂O₅, SrTa₂O₆, LaLuO₃ and a bismuth borate.", "electronic_dielectric_constant": 2.23, "static_dielectric_constant": 3.94, "mean_born_charges_e": {"B": 2.19, "O": -1.59, "Si": 3.24}}, "run_times": ["r²SCAN+rVV10 relaxation, perturbation theory with a field and Allen–Feldman sums in our DFT code (104 atoms): 418 s on 16 vCPUs (AMD EPYC)."]}